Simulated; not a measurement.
{"formula": "KZnPO4", "space_group": "Pna2_1", "property": "dielectric response", "method": {"name": "r²SCAN perturbation theory, at 0 K", "program": "dft", "known_error": "In our tests against measurements, in r²SCAN, electronic permittivities of main-group and closed-shell compounds were typically 4% too high (65 crystals)."}, "notes": ["The indices and the reflectance, at normal incidence, hold well below the gap and above the vibrations, and the polarisability is by Clausius and Mossotti's relation. A single permittivity is a mean over directions, and the single index and the reflectance follow from the mean electronic permittivity. The principal indices are listed lowest first, and the birefringence is their spread.", "Tensors have x along a and y in the plane of a and b, and a Born tensor is that of the atom at its site's listed position, with a row for each direction of the field. An element's sites are numbered in the structure's order.", "The listed frequencies are harmonic, at Γ and transverse, with each degenerate set given once, and a negative one is imaginary. Stability away from Γ wasn't calculated.", "The remaining notes are on the crystal's structure and ground state.", "A real form can lie above another if it is made at high pressure or temperature. DFT can also misrank two forms, as r²SCAN puts rutile above anatase, and hcp Co above bcc.", "The gap in r²SCAN is typically 20 to 30% too narrow, by our tests."], "values": {"static_permittivity": null, "electronic_permittivity": 2.49, "ionic_permittivity": null, "refractive_index": 1.58, "principal_refractive_indices": [1.558, 1.583, 1.594], "birefringence": 0.036, "reflectance_below_the_gap": 0.05, "electronic_polarisability_Å3_per_formula_unit": 8.05, "static_permittivity_tensor": null, "electronic_permittivity_tensor": [[2.43, 0, 0], [0, 2.51, 0], [0, 0, 2.54]], "born_charges_e": [{"site": "K", "mean": 1.2, "tensor": [[1.26, -0.02, 0], [-0.02, 1.18, -0.02], [0, -0.03, 1.17]]}, {"site": "Zn", "mean": 2.06, "tensor": [[1.91, 0.22, 0.1], [0, 2.1, 0.15], [0.06, -0.19, 2.18]]}, {"site": "P", "mean": 3.35, "tensor": [[3.22, -0.29, 0.28], [-0.03, 3.38, -0.44], [-0.01, 0.38, 3.45]]}, {"site": "O1", "mean": -1.64, "tensor": [[-2.67, -0.01, -0.1], [0, -1.08, 0.05], [-0.06, -0.05, -1.17]]}, {"site": "O2", "mean": -1.65, "tensor": [[-1.27, -0.13, -0.23], [-0.04, -1.33, 0.4], [-0.32, 0.26, -2.35]]}, {"site": "O3", "mean": -1.67, "tensor": [[-1.24, -0.7, 0.19], [-0.47, -2.43, 0.4], [0.11, 0.24, -1.36]]}, {"site": "O4", "mean": -1.65, "tensor": [[-1.2, 0.21, 0.04], [0.24, -1.82, -0.52], [0.11, -0.68, -1.93]]}], "infrared_active_frequencies_cm-1": [7, 42, 59, 63, 80, 91, 92, 103, 103, 104, 109, 116, 117, 119, 128, 128, 148, 154, 163, 166, 166, 203, 212, 214, 252, 255, 261, 277, 286, 289, 328, 332, 345, 422, 426, 431, 440, 455, 460, 572, 573, 577, 591, 594, 597, 602, 604, 604, 963, 967, 969, 996, 998, 1015, 1021, 1022, 1058, 1092, 1124, 1145], "permittivity_that_each_adds": null, "other_optical_frequencies_cm-1": [-41, 66, 94, 97, 114, 141, 159, 167, 220, 252, 285, 335, 427, 447, 574, 596, 615, 968, 1007, 1068, 1131], "highest_polar_longitudinal_frequency_cm-1": 1179}, "structure": {"cell": {"a": 8.513, "b": 8.991, "c": 5.305}, "sites": [["K", "4a", 0.0029, 0.236, 0], ["Zn", "4a", 0.1965, 0.5845, 0.0092], ["P", "4a", 0.2087, 0.4238, 0.506], ["O", "4a", 0.0303, 0.4214, 0.48], ["O", "4a", 0.2178, 0.9366, 0.7398], ["O", "4a", 0.235, 0.7815, 0.1404], ["O", "4a", 0.2375, 0.0592, 0.1637]], "relaxed_in": "r²SCAN", "starting_structure": "a calculated one from the Materials Project"}, "ground_state": {"method": "r²SCAN", "program": "dft", "energy_above_hull_meV_per_atom": 10, "magnetic_order": "none"}, "notes_on_the_results": {"notes": ["The static permittivity is too unsure to count as a result. A vibration at Γ is imaginary, at 41i cm⁻¹, so in r²SCAN the crystal would distort, unless zero-point motion or heat holds it. The ions' response holds only at a minimum. Moving the atoms along the vibration at 41i cm⁻¹ would lower the space group to P2_1. As calculated, the static permittivity would be 6.33 along a, 89.7 along b and 8.24 along c, with a mean of 34.7.", "The lowest optical vibration's kinetic energy is 84% O, and the highest one's 66% O and 34% P.", "By site, the lowest vibration's kinetic energy is 49% O1 and 25% O3.", "The remaining notes are on the crystal's structure and ground state.", "The crystal lies 10 meV per atom above another structure of this formula, one from the Materials Project in space group P6_3."]}, "run_times": {"this_property": ["r²SCAN DFPT Γ-point phonons, permittivity and Born charges with their ground state (28 atoms, 24 k-points, further k-points of its own for the field's response): 89 s on 16 vCPUs (AMD EPYC)."]}}